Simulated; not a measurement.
{"formula": "TiBi", "space_group": "P6_3/mmc", "property": "altermagnetism and spin splitting", "method": {"name": "r²SCAN", "program": "dft", "known_error": "Its classing of a given order agreed with a second analysis for all 137 antiferromagnets in our tests, so it is as sure as the calculated order and structure."}, "notes": ["The values leave out spin–orbit coupling.", "The remaining notes are on the crystal's structure and ground state.", "r²SCAN can give a metal moments that are too large, or that the real one lacks, and can choose the wrong order."], "values": {"is_altermagnet": false, "largest_spin_moment_within_a_sphere_μB": 0.63, "best_other_order_less_best_altermagnet_meV_per_magnetic_atom": -5.7}, "structure": {"cell": {"a": 4.19, "c": 6.307}, "sites": [["Ti", "2a", 0, 0, 0], ["Bi", "2c", "1/3", "2/3", 0.25]], "relaxed_in": "r²SCAN", "starting_structure": "a calculated one from the Open Quantum Materials Database"}, "ground_state": {"method": "r²SCAN", "program": "dft", "energy_above_hull_meV_per_atom": 22, "magnetic_order": "antiferromagnetic"}, "notes_on_the_results": {"notes": ["In the calculated order, spins are opposed in all of the Ti–Ti pairs at 3.15 Å and in 2/3 at 4.19 Å. The real crystal's pattern can be another.", "It isn't an altermagnet, since a translation takes one spin's atoms to the other's, which makes the two spins' bands the same at every k-point. Of the orders that were searched, the best altermagnet lies 5.7 meV per Ti higher. That compares the best order of each sort on the structure and k-points of the search's rougher runs, and so leaves out what each gains by relaxing."]}}